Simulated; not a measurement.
{"formula": "K2PbNi(NO2)6", "space_group": "Fm-3", "property": "electric field gradients and quadrupole couplings", "method": {"name": "r²SCAN+U (U = 2.4 eV on Ni)", "program": "dft", "known_error": "In our tests on 74 crystals, none a known magnet or with a U, 83 quadrupole couplings lay typically 10% from the measured ones, but small ones can be far off, and in four salts with nearly degenerate d orbitals Fe's Mössbauer splittings were mostly 1.6 to 3 times too large."}, "notes": ["The gradients are for atoms at rest. Vzz is the tensor's principal value of largest size. A coupling is the size of eQVzz/h, for the isotope's tabulated quadrupole moment Q (Stone, IAEA, INDC(NDS)-0833, 2021).", "Spin–orbit coupling is left out, which can move the gradients at and beside Pb. In our tests it moved some heavy elements' by next to nothing, and Bi's in Bi₂Se₃ by over half.", "The gradients are those of the magnetic state, whose order, uneven filling of the orbitals or slight distortion can give a site a gradient or an asymmetry that the structure's symmetry forbids. Where it makes a site's atoms differ, the largest is given. An NQR line leaves out the hyperfine field of that order, which would split it.", "The remaining notes are on the crystal's structure and ground state.", "In our tests on oxides of divalent Mn or Ni, the gap in r²SCAN with a U was mostly too narrow, by up to 1.8 eV.", "r²SCAN+U can choose the wrong magnetic order, or give one to a crystal that really has none."], "caution": "The crystal's structure or ground state is in some doubt; see the notes after the results.", "values": {"sites": {"K": {"Vzz_1e21_V_per_m2": 0.0}, "Pb": {"Vzz_1e21_V_per_m2": 0.0}, "Ni": {"Vzz_1e21_V_per_m2": 0.0}, "N": {"Vzz_1e21_V_per_m2": -10.1, "asymmetry": 0.3, "Vzz_axis": "along ⟨100⟩", "isotope": "14N", "quadrupole_coupling_size_MHz": 4.97, "highest_NQR_line_MHz": 4.1}, "O": {"Vzz_1e21_V_per_m2": -19.6, "asymmetry": 0.6, "isotope": "17O", "quadrupole_coupling_size_MHz": 12.1, "highest_NQR_line_MHz": 3.42}}}, "structure": {"cell": {"a": 10.564}, "sites": [["K", "8c", 0.25, 0.25, 0.25], ["Pb", "4a", 0, 0, 0], ["Ni", "4b", 0.5, 0.5, 0.5], ["N", "24e", 0.303, 0, 0], ["O", "48h", 0, 0.1009, 0.2422]], "relaxed_in": "r²SCAN+U (U = 2.4 eV on Ni)", "starting_structure": "a measured one from the Crystallography Open Database"}, "ground_state": {"method": "r²SCAN+U", "program": "dft", "energy_above_hull_meV_per_atom": 112, "magnetic_order": "ferromagnetic", "kind_of_order_is_decided_in_this_method": false}, "notes_on_the_results": {"notes": ["By Löwdin's projections, N's p orbital along the axis of Vzz holds 1.38 electrons, and the two across it 0.96 each on average. These counts move charge from anions to cations, so they compare only between sites with like neighbours, and to about 0.03 electron. In our tests such counts followed large changes of a gradient, but not always those of about 10%.", "The remaining notes are on the crystal's structure and ground state.", "The magnetic order is undecided, since the lowest states are too close to rank with confidence. The spins lie 7.5 Å or more apart and hardly couple, so they would be paramagnetic at all but the lowest temperatures.", "The gap depends on the order: in r²SCAN+U and on the same k-points, another state, with opposed spins and no net moment, has a gap that is 0.23 eV wider."]}, "run_times": {"this_property": ["r²SCAN+U single point with electric field gradients (22 atoms, 128 k-points, spin-polarised): 34 s on 4 vCPUs (AMD EPYC).", "r²SCAN+U single point (22 atoms, 128 k-points, spin-polarised): 40 s on 4 vCPUs (AMD EPYC).", "Together these used 4.9 vCPU-minutes."]}}